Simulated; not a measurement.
{"formula": "K2LiRh3F12", "space_group": "R-3m", "property": "Bader charges", "method": {"name": "r²SCAN, with Bader's analysis of the density", "program": "our DFT code", "known_error": "In our tests on over 100 crystals, our DFT code's and VASP's mean charges of an element differed by 0.01 e in the median, and by about 0.3 e at most, in perchlorates, where our DFT code's match a calculation with all the electrons."}, "notes": ["Sites are numbered by element in the order of the structure's list, and are given only where an element's atoms differ by 0.05 e or more.", "A Bader charge is not an oxidation state: in a salt it's usually smaller, and in an alloy it also counts how the atoms share the space.", "Our own script averages the atoms' charges, and gives any maximum of the density on a bond between two like atoms of a non-metal or metalloid to those atoms.", "The remaining notes are on the crystal's structure and ground state.", "In our tests on compounds of Rh, Ir, Pd, Pt or Au with oxygen or a halogen, the gap in r²SCAN was typically 30 to 50% narrower than HSE06's, which may itself be too wide."], "structure": {"cell": {"a": 7.177, "c": 17.887}, "sites": [["K", "6c", 0, 0, 0.3493], ["Li", "3a", 0, 0, 0], ["Rh", "9d", 0.5, 0, 0.5], ["F", "18h", 0.1376, 0.8624, 0.1948], ["F", "18h", 0.1366, 0.8634, 0.9408]], "relaxed_in": "r²SCAN", "starting_structure": "a calculated one from the Alexandria database"}, "values": {"mean_charges_e": {"K": 0.94, "Li": 0.92, "Rh": 1.68, "F": -0.65}, "charges_of_unlike_sites_e": {"F1": -0.61, "F2": -0.69}, "mean_basin_volumes_Å3": {"K": 23.5, "Li": 2.9, "Rh": 12.1, "F": 14.5}}, "ground_state": {"method": "r²SCAN", "program": "our DFT code", "energy_above_hull_meV_per_atom": 46, "magnetic_order": "none"}, "notes_on_the_results": {"notes": ["The basins leave out 2% of the cell, where the density is under 0.001 electrons per bohr³."]}, "run_times": {"this_property": ["Our DFT code, r²SCAN single point with Bader charges (18 atoms, 196 k-points): 28 s on 4 vCPUs (Intel Xeon)."]}}